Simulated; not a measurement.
{"formula": "YCu2", "space_group": "Imma", "property": "the elastic constants, and the bulk, shear and Young's moduli", "method": {"name": "small strains, starting from the crystal as relaxed in r²SCAN+D3", "program": "our DFT code", "run_in": "r²SCAN+D3", "as_run": ["Our DFT code strained the relaxed crystal, in r²SCAN+D3."], "in_general": "The cell is strained slightly along each independent direction, its atoms are relaxed, and the elastic constants are read from the stresses, in the ground state's own method and magnetic order. The moduli are Hill's means for a dense polycrystal at 0 K. They say how a perfect crystal gives at first, and nothing of when it yields or breaks. Our DFT code, VASP or ABINIT gives the forces and stresses, and our own scripts fit the constants to them. Outside our DFT code they also relax the atoms, and they correct VASP's stress for its cutoff."}, "notes": ["Our DFT code strained the relaxed crystal, in r²SCAN+D3."], "values": {"bulk_modulus_in_GPa": 93, "shear_modulus_in_GPa": 20, "Young's_modulus_in_GPa": 55}, "structure": {"cell": {"a": 4.242, "b": 6.776, "c": 7.198}, "sites": [["Y", "4e", 0, 0.25, 0.045], ["Cu", "8h", 0, 0.054, 0.6648]], "relaxed_in": "r²SCAN+D3", "starting_structure": "a measured one from the Crystallography Open Database"}, "notes_on_the_results": {"notes": ["Elastic constants in GPa (atoms relaxed under strains of about 2%, x along a and y in the plane of a and b): C₁₁ = 143, C₁₂ = 68.9, C₁₃ = 100, C₂₂ = 117, C₂₃ = 64.0, C₃₃ = 129, C₄₄ = 12.9, C₅₅ = 28.7, C₆₆ = 13.0.", "A polycrystal, by Hill's mean: bulk modulus 93.3 GPa, shear modulus 19.8 GPa, Young's modulus 55.4 GPa, Poisson's ratio 0.40."]}, "run_times": {"this_calculation": ["Our DFT code, r²SCAN+D3 relaxation in a fixed cell for the elastic constants, 6 runs (6 atoms, 16×16×16 k-mesh): from 1.8 min (4 steps) to 3.5 min (5 steps) on 16 vCPUs, summing to 16 min."]}}